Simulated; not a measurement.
{"material": "amorphous SiO₂/largely crystalline HfO₂ with an oxide layer of 50% In and 50% Zr", "family": "dipole layers between amorphous silica and largely crystalline hafnia", "design": {"dopant": "Zr", "codopant": "In", "share": 50}, "added_cations_1e14_per_cm2": {"In": 3.63, "Zr": 3.63}, "method": "Learned potentials made this structure. NEP89 quenched the two films, and PET-MAD relaxed them, and then, with every mass set to 25 u, melted the middle of the stack at 5000 K, held it at 3200 K for 4.5 ps, cooled it to 1400 K in 9 ps and then to 100 K, and relaxed it. r²SCAN at 500 eV (PAW, Γ point, dipole correction) then relaxed it for up to 12 steps, towards 0.12 eV/Å. Atoms tagged 0 stayed where the potentials put them, and those tagged 2 moved as one body. The undoped stacks' and crystalline oxides' values were calculated beforehand in the DFT code, with the same PAW files. A threshold shift is the vacuum step of a blank, which is the same stack with a layer of HfO₂, less this stack's.", "check_against_measurements": "This method missed its check: for six elements, differences between mean shifts were 0.32 V off, where 0.25 was allowed and predicting no change gives 0.44. That supports a large change's direction, and not its size. The other quantities are unchecked. No measured shift was compared for In. No measured shift was compared for Zr.", "limits": "There is no silicon channel, gate metal or fixed charge, and the layer was put at the interface by hand. The potentials have no explicit long-range electrostatics. PET-MAD's energies favour large dipoles more than r²SCAN's do, so it probably exaggerates differences between layers. The slab's free faces can set its gap. The melt's height is fixed by an assumed volume for each oxide, which the added thickness mostly repeats.", "note": "This is one small glass. Its step scatters from glass to glass by 0.6 to 1.2 V, depending on the layer, so only the mean of many is a prediction. A state's shares are as the DFT code divides it among the atoms, and another division would give other shares.", "zero_of_the_shifts": "The blank only adds HfO₂ to HfO₂, which should shift nothing, yet its vacuum step lies 0.26 ± 0.05 V from that of the stack with no layer, for an unknown cause. So the zero of these shifts is unsure by about that much, and those from the blank were mostly more negative than the measured ones. This layer's mean shift is negative from the blank and positive from the stack with no layer, so the calculation doesn't show which way it moves a threshold.", "threshold_shift_of_all_cells_V": {"mean": -0.121, "standard_error": 0.066, "cells": 128, "mean_from_the_stack_with_no_layer": 0.144}, "r2SCAN": {"vacuum_step_hafnia_less_silica_eV": -1.911, "slab_gap_eV": 3.371, "highest_filled_state_shares": {"Si": 0.04, "O": 0.95, "Hf": 0.0, "In": 0.01, "Zr": 0.0}, "lowest_empty_state_shares": {"Si": 0.03, "O": 0.51, "Hf": 0.04, "In": 0.39, "Zr": 0.03}, "threshold_shift_V": -0.491, "largest_force_left_eV_per_angstrom": 0.104, "dopants": {"In": {"effective_coordination_number": 4.49, "oxygen_bond_angstrom": 2.132, "share_of_its_oxygens_on_Si": 0.6, "share_of_its_oxygens_on_Hf": 0.33}, "Zr": {"effective_coordination_number": 5.58, "oxygen_bond_angstrom": 2.097, "share_of_its_oxygens_on_Si": 0.29, "share_of_its_oxygens_on_Hf": 0.62}}, "Si_O_Si_bridges": 41, "oxygens_on_one_Si": 14, "O_O_bonds": 0}, "structure_from_the_learned_potentials": {"cell_angstrom": [10.5, 10.5, 29.0], "elements": "Si O O O O O Si Si Si O O Si O O O O Si O Si O O Si Si O O O Si O O Si O O Si Si O Si O Si O O Si Si Si O O O O O Si O O O O O O O O O Si O O O Si O Si O Si O O O Si O Hf Hf Hf O O O O O O O O O O O O Hf Hf Hf O O Hf Hf Hf O Hf Hf O Hf Hf O O O O O Hf O O O Hf Hf O Hf O O O Hf O Hf O O O O O O O O Hf O O O O O O Hf Hf Hf O Hf O O O O O O O O O In O In In O O Zr O O Zr O Zr Zr In O O O", "tags": "1110001011101001010110000001010001111000110010010101001010110110100101012222112221122111111211222121212111221111211122122111122222122121222111221111111111111111111111", "positions_angstrom": [[9.009, 6.844, 10.872], [9.175, 5.531, 9.888], [3.826, 10.226, 9.551], [1.648, 9.165, 5.667], [3.771, 7.743, 5.289], [7.476, 1.032, 5.93], [6.474, 0.696, 14.667], [8.667, 5.42, 8.343], [4.871, 8.986, 13.244], [5.985, 1.696, 15.891], [7.319, 3.041, 10.65], [5.131, 8.196, 6.076], [4.902, 6.672, 11.719], [7.151, 5.95, 8.223], [3.136, 3.356, 7.232], [4.013, 4.217, 13.772], [9.757, 3.975, 6.32], [7.411, 6.902, 10.95], [4.71, 3.02, 7.204], [7.194, 1.454, 13.413], [1.808, 4.142, 9.538], [0.182, 9.459, 6.283], [2.316, 7.725, 5.985], [6.136, 0.165, 7.952], [9.752, 8.157, 5.945], [8.655, 4.036, 7.509], [6.038, 0.501, 6.392], [1.572, 9.272, 10.837], [9.465, 2.635, 5.515], [1.478, 3.919, 11.128], [4.958, 1.707, 6.266], [1.26, 6.576, 5.566], [10.224, 6.617, 6.13], [3.148, 9.165, 10.588], [3.958, 1.703, 13.671], [5.831, 2.492, 10.239], [1.554, 8.97, 14.218], [5.891, 5.716, 7.234], [1.317, 1.88, 8.534], [0.708, 3.971, 7.038], [5.484, 10.195, 9.391], [3.858, 2.951, 12.674], [0.189, 0.71, 8.692], [9.818, 6.382, 7.702], [6.307, 8.653, 12.606], [0.458, 9.828, 7.858], [9.933, 0.17, 5.567], [5.977, 0.879, 10.384], [9.016, 1.282, 6.283], [10.463, 3.472, 11.573], [6.062, 6.858, 6.06], [10.22, 0.379, 10.201], [9.345, 1.273, 7.904], [4.539, 5.926, 8.126], [3.392, 7.702, 9.911], [2.402, 7.455, 7.595], [9.651, 6.733, 12.313], [9.585, 5.311, 5.392], [10.472, 9.438, 10.957], [4.924, 3.068, 11.464], [4.741, 8.423, 7.647], [3.812, 9.376, 12.07], [0.151, 9.8, 13.973], [5.104, 2.772, 8.748], [6.082, 7.682, 11.289], [5.697, 9.625, 5.569], [1.774, 3.389, 8.103], [1.776, 5.338, 11.891], [5.662, 4.224, 6.634], [2.443, 2.847, 11.878], [3.788, 7.325, 8.402], [5.924, 8.76, 10.029], [4.484, 4.584, 23.271], [7.984, 9.836, 23.29], [6.234, 1.919, 22.175], [7.984, 0.804, 21.897], [2.634, 7.447, 20.011], [2.675, 2.195, 19.946], [6.236, 8.542, 23.659], [4.485, 3.33, 21.687], [7.988, 8.585, 21.704], [2.884, 4.702, 19.585], [8.696, 4.009, 13.477], [6.232, 5.731, 23.704], [6.231, 0.485, 23.711], [6.132, 4.727, 19.699], [6.27, 2.194, 19.981], [2.613, 6.292, 18.308], [4.652, 8.871, 19.572], [6.284, 6.158, 18.222], [6.265, 7.439, 20.004], [4.484, 0.803, 21.889], [9.711, 6.163, 18.336], [1.011, 3.619, 19.551], [4.484, 9.838, 23.286], [0.984, 0.804, 21.89], [0.984, 4.585, 23.277], [7.954, 3.592, 19.549], [4.487, 8.583, 21.703], [6.322, 0.912, 18.208], [7.983, 4.583, 23.275], [0.962, 5.074, 18.011], [2.734, 0.488, 23.707], [9.741, 10.006, 19.956], [6.346, 10.075, 19.854], [4.753, 4.656, 17.467], [2.736, 7.173, 22.184], [9.731, 3.292, 23.65], [9.695, 2.194, 20.086], [0.491, 0.846, 14.284], [4.504, 3.444, 19.515], [1.035, 8.91, 19.562], [9.737, 8.544, 23.66], [8.029, 8.865, 19.679], [9.718, 4.674, 19.799], [8.023, 2.125, 18.09], [7.985, 6.059, 21.891], [9.734, 1.922, 22.179], [0.803, 10.263, 17.987], [9.736, 7.175, 22.185], [2.736, 5.732, 23.704], [9.772, 7.445, 20.009], [5.246, 9.709, 17.7], [8.181, 10.033, 17.871], [4.534, 1.911, 18.152], [2.736, 3.292, 23.642], [0.98, 3.331, 21.693], [9.735, 0.487, 23.711], [2.734, 1.921, 22.173], [7.984, 3.332, 21.69], [4.477, 7.334, 18.184], [9.734, 5.732, 23.705], [0.986, 6.056, 21.891], [2.911, 9.933, 19.406], [0.985, 8.582, 21.703], [0.916, 7.537, 15.639], [0.984, 9.838, 23.286], [6.235, 7.174, 22.183], [6.233, 3.29, 23.644], [9.715, 0.944, 18.503], [7.975, 5.002, 17.986], [9.799, 8.961, 15.095], [4.486, 6.057, 21.886], [2.734, 8.544, 23.657], [10.004, 9.685, 12.486], [9.638, 8.247, 10.256], [3.034, 10.023, 16.398], [6.313, 7.466, 16.256], [1.307, 6.046, 14.425], [4.482, 3.224, 15.883], [0.948, 7.593, 18.003], [10.422, 5.127, 13.195], [3.365, 6.125, 13.056], [2.738, 2.212, 16.24], [7.982, 7.509, 18.184], [4.379, 8.44, 16.249], [2.817, 7.089, 16.367], [4.181, 7.813, 14.168], [8.094, 8.488, 16.289], [9.596, 6.848, 16.336], [2.522, 1.016, 17.959], [8.452, 2.626, 12.252], [2.501, 0.726, 14.742], [5.144, 10.12, 14.393], [7.445, 10.104, 15.335], [0.792, 2.248, 18.092]]}, "structure_after_r2SCAN": {"cell_angstrom": [10.5, 10.5, 29.0], "elements": "Si O O O O O Si Si Si O O Si O O O O Si O Si O O Si Si O O O Si O O Si O O Si Si O Si O Si O O Si Si Si O O O O O Si O O O O O O O O O Si O O O Si O Si O Si O O O Si O Hf Hf Hf O O O O O O O O O O O O Hf Hf Hf O O Hf Hf Hf O Hf Hf O Hf Hf O O O O O Hf O O O Hf Hf O Hf O O O Hf O Hf O O O O O O O O Hf O O O O O O Hf Hf Hf O Hf O O O O O O O O O In O In In O O Zr O O Zr O Zr Zr In O O O", "tags": "1110001011101001010110000001010001111000110010010101001010110110100101012222112221122111111211222121212111221111211122122111122222122121222111221111111111111111111111", "positions_angstrom": [[9.035, 6.829, 10.857], [9.22, 5.505, 9.889], [3.814, 10.27, 9.453], [1.648, 9.165, 5.667], [3.771, 7.743, 5.289], [7.476, 1.032, 5.93], [6.748, 0.729, 14.341], [8.667, 5.42, 8.343], [5.014, 9.08, 13.033], [6.368, 1.72, 15.61], [7.518, 2.974, 10.375], [5.131, 8.196, 6.076], [4.924, 6.734, 11.597], [7.151, 5.95, 8.223], [3.136, 3.356, 7.232], [4.177, 4.395, 13.593], [9.757, 3.975, 6.32], [7.436, 6.887, 10.824], [4.71, 3.02, 7.204], [7.454, 1.468, 13.094], [1.923, 4.18, 9.492], [0.182, 9.459, 6.283], [2.316, 7.725, 5.985], [6.136, 0.165, 7.952], [9.752, 8.157, 5.945], [8.655, 4.036, 7.509], [6.038, 0.501, 6.392], [1.584, 9.358, 10.808], [9.465, 2.635, 5.515], [1.572, 3.8, 11.039], [4.958, 1.707, 6.266], [1.26, 6.576, 5.566], [10.224, 6.617, 6.13], [3.147, 9.237, 10.512], [4.405, 1.926, 13.519], [5.966, 2.526, 10.146], [1.794, 9.069, 13.854], [5.891, 5.716, 7.234], [1.317, 1.88, 8.534], [0.708, 3.971, 7.038], [5.472, 10.244, 9.37], [4.116, 3.137, 12.503], [0.189, 0.71, 8.692], [9.818, 6.382, 7.702], [6.431, 8.705, 12.408], [0.458, 9.828, 7.858], [9.933, 0.17, 5.567], [5.935, 0.914, 10.397], [9.016, 1.282, 6.283], [10.635, 3.09, 11.213], [6.062, 6.858, 6.06], [10.166, 0.375, 10.181], [9.345, 1.273, 7.904], [4.539, 5.926, 8.126], [3.366, 7.748, 9.898], [2.402, 7.455, 7.595], [9.586, 6.767, 12.342], [9.585, 5.311, 5.392], [10.476, 9.458, 10.938], [5.201, 3.323, 11.339], [4.741, 8.423, 7.647], [3.894, 9.523, 11.947], [0.447, 10.008, 13.797], [5.104, 2.772, 8.748], [6.127, 7.694, 11.144], [5.697, 9.625, 5.569], [1.774, 3.389, 8.103], [1.691, 5.208, 11.862], [5.662, 4.224, 6.634], [2.705, 2.862, 11.752], [3.788, 7.325, 8.402], [5.932, 8.784, 9.922], [4.847, 4.728, 22.885], [8.347, 9.98, 22.903], [6.597, 2.063, 21.788], [8.347, 0.948, 21.511], [2.95, 7.565, 19.658], [3.013, 2.307, 19.556], [6.598, 8.686, 23.272], [4.848, 3.475, 21.3], [8.351, 8.729, 21.318], [3.252, 4.8, 19.204], [9.04, 3.946, 13.257], [6.595, 5.875, 23.318], [6.594, 0.629, 23.324], [6.506, 4.858, 19.339], [6.642, 2.329, 19.597], [2.954, 6.403, 17.989], [5.024, 9.01, 19.213], [6.645, 6.271, 17.828], [6.652, 7.583, 19.619], [4.847, 0.947, 21.503], [10.062, 6.278, 17.966], [1.359, 3.733, 19.168], [4.846, 9.982, 22.9], [1.346, 0.949, 21.504], [1.347, 4.729, 22.89], [8.309, 3.722, 19.164], [4.849, 8.727, 21.316], [6.682, 1.038, 17.82], [8.345, 4.727, 22.888], [1.307, 5.2, 17.655], [3.097, 0.632, 23.321], [10.069, 10.149, 19.58], [6.702, 10.212, 19.486], [5.169, 4.702, 17.116], [3.098, 7.318, 21.797], [10.093, 3.436, 23.264], [10.062, 2.332, 19.697], [0.938, 1.026, 13.909], [4.89, 3.57, 19.119], [1.377, 9.046, 19.212], [10.1, 8.688, 23.274], [8.375, 8.999, 19.296], [10.067, 4.814, 19.424], [8.379, 2.258, 17.71], [8.348, 6.203, 21.505], [10.096, 2.066, 21.792], [1.158, 10.392, 17.664], [10.098, 7.319, 21.798], [3.099, 5.876, 23.318], [10.135, 7.578, 19.633], [5.587, 9.82, 17.336], [8.504, 10.158, 17.477], [4.89, 2.004, 17.804], [3.098, 3.436, 23.256], [1.342, 3.476, 21.306], [10.098, 0.631, 23.325], [3.097, 2.065, 21.786], [8.346, 3.476, 21.303], [4.823, 7.424, 17.884], [10.097, 5.876, 23.318], [1.348, 6.2, 21.504], [3.27, 10.038, 19.061], [1.347, 8.726, 21.316], [1.311, 7.82, 15.444], [1.347, 9.982, 22.899], [6.598, 7.318, 21.796], [6.596, 3.434, 23.257], [10.061, 1.073, 18.117], [8.343, 5.123, 17.596], [10.248, 9.372, 15.139], [4.848, 6.201, 21.5], [3.097, 8.688, 23.27], [10.045, 9.743, 12.474], [9.686, 8.23, 10.263], [3.257, 9.983, 16.063], [6.639, 7.484, 15.961], [1.605, 6.284, 14.208], [4.835, 3.279, 15.53], [1.275, 7.734, 17.642], [10.558, 5.294, 13.265], [3.383, 6.231, 12.923], [3.109, 2.238, 15.925], [8.369, 7.624, 17.809], [4.727, 8.491, 15.967], [3.171, 7.13, 16.078], [4.368, 7.917, 13.968], [8.449, 8.571, 15.932], [9.968, 6.966, 15.899], [2.858, 1.129, 17.633], [8.759, 2.611, 11.924], [2.928, 0.766, 14.407], [5.33, 10.232, 14.155], [7.676, 10.041, 14.895], [1.13, 2.381, 17.703]]}, "run_times": ["melt and quench of 2 cells with the learned potential PET-MAD, 64 runs (166 atoms): 2,356 to 4,833 s each on 4 vCPUs (AMD EPYC, Intel Xeon).", "r²SCAN relaxation, 128 runs (166 atoms): 92 to 1,070 s each on 16 vCPUs (AMD EPYC, Intel Xeon).", "HSE06 single point, 4 runs (166 atoms): 469 to 972 s each on 16 vCPUs (AMD EPYC, Intel Xeon)."]}